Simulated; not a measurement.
{"title": "A matched pair for the selective deposition of TiN: TiBr₄, with no inhibitor, on TiN(100) and on Si₃N₄", "precursor": "TiBr₄ [titanium tetrabromide]", "series": ["Selective deposition: each precursor, with no inhibitor, on two surfaces. The first is bare TiN(100), and the second is amorphous Si₃N₄ with 4.3 NH₂ and 4.3 NH per nm²"], "method": "Plane-wave PAW DFT, on periodic slabs. Learned potentials quenched any glass and proposed the poses and paths, and r²SCAN+rVV10 refined the lowest, so it gives the structures, bond lengths and charges. The other functionals' energies are single points on those structures, with hybrids only where the slab has a gap. A lower pose or path may exist, and only a few sorts of first reaction were searched.", "known_errors": "Such calculations failed our test of whether they predict a measured selectivity. A kinetic rule, which we fixed beforehand, turned their energies into a call of growth on one surface, on the other, or with no selectivity. It was right for 22 of 50 published cases (44%), where always saying “no selectivity” is right for 25. Of the 25 selective cases it got 6 and had 3 backwards, and it called 9 of the other 25 selective. Where all the functionals agreed it was right for 19 of 38. On 24 further cases it got 11, as does that same guess. This tests the slabs, the energies and that rule together, and says nothing of any one energy's accuracy. The simpler comparisons of rates that are given here weren't tested themselves, and neither they nor the methods' agreement should be read as a forecast of whether or where a film grows. Each surface is one small, ideal patch, which is taken to stay as it is. A rate is that of the most reactive site that was found, however scarce, so a face with few such sites can seem as reactive as one with many. Steps, grain boundaries, dirt, later reactions, the precursor's decomposition in the gas and the growth of nuclei are left out, so a ratio of first steps' rates isn't a film's selectivity. This method's transition states missed our check against measurements: r²SCAN+rVV10 put 18 of 19, mostly of small molecules on silicon and metals, lower against the gas than experiments do, and was off by 0.38 eV on average (76% of their mean size, or 3.7 decades in a rate at 250 °C), and rev-vdW-DF2 by 0.30 eV (59%). A second check judged r²SCAN+rVV10's mean errors by pass marks that we fixed beforehand. Its measurements are mostly of small molecules, and its desorptions mostly of weakly bound ones, near 200 K. The 55 free-energy barriers to desorption from metals were 22% off, mostly too high, which passes, but is no better than guessing one value for all (rev-vdW-DF2 was 30% off, mostly too low, and misses). Without Au and Ag r²SCAN+rVV10's error is 32%, which would miss. The 31 on bare oxides and graphite were 18% off, which passes (rev-vdW-DF2 was 29% off, and misses). The 20 prefactors of desorption were 1.5 decades off, mostly too high, which only just passes, but is no better than guessing one value for all. The 16 free-energy barriers to a first reaction on metals were 26% off, mostly too low, which misses (rev-vdW-DF2 was 26% off, mostly too low, and misses). The 14 free-energy barriers to a layer's decomposition on metals were 51% off, mostly too high, which misses, and is no better than guessing one value for all (rev-vdW-DF2 was 50% off, and misses). The worst was four times too high, in a perfect layer that left its fragments no free site, and 3 more layers gave no value. The 10 chances that a precursor reacts at a collision were 4.2 decades off, too high in 8, which misses, and is no better than guessing one value for all (rev-vdW-DF2 was 4.0 decades off, too high in 8, and misses). About half of those references are our estimates from the dose that saturates a face, whereas the calculation is for its best site. The 12 chances that H₂ or CH₄ reacts at a collision with a metal were 1.6 decades off, too high in 12, which passes (rev-vdW-DF2 was 1.0 decades off, too high in 10, and passes). The 43 full layers' densities were 27% off, which misses. On metals the outcome was right for 42 of 43 molecules that react on heating, and 18 of 27 that leave whole, which misses. Another 5 of its slowest cases hadn't ended. No rate was checked for a precursor of Mo, Ru or Hf, on a native oxide, or for any precursor on a layer. The Si₃N₄ slab isn't in its lowest form. The values here count from the slab as it was prepared, unless they say otherwise.", "definitions": "Energies are electronic ones, in eV, with no zero-point term. A binding energy, a top and a reaction energy count from the surface and the molecule apart, and are negative where they lie lower. A reaction's top is its highest saddle, or what stands in for one, and its products may lie higher still. Its barrier is that top above the whole molecule's bound state, as it's given. No barrier was searched between that state and the gas or a path's start, so the desorption barrier is taken as the binding's size. A reaction's values are those of the site where its path was followed, and its product may lie lower at another. A table of the fastest reaction's rates takes each method's own fastest at each temperature. Where an earlier saddle is given, though, it does lie between the gas and the bound state, and the top is the highest after it. A star marks what is bound to the surface, and ·H a molecule or ligand that has taken up a hydrogen.", "rates": {"about": "Rates are by transition-state theory, from each named method's energies on r²SCAN+rVV10's structures, with a value for each temperature. The spread is the range of the methods' logarithms. rev-vdW-DF2 and optB88-vdW are close kin, so their agreement shows little. Gases are ideal, with their translation, rigid rotation, symmetry number and spin. Calculated vibrations are r²SCAN+rVV10's harmonic ones, of the whole molecule and of the surface's light atoms that it engages. A small imaginary one counts as real, and any under 50 cm⁻¹ is raised to that. Estimated vibrations come from a rule of ours, which turns a gas's rigid motions into soft vibrations and is fitted to calculated ones, so their prefactors are only typical ones. On 919 calculated states, most of them outside that fit, it misses the free energy's thermal part by 12% on average (about 13-fold in a rate at 280 °C), and by far more with bulky ligands, so it's shifted to match a like calculated state where there is one. Every site is taken to cover 0.2 nm², to match the calculated one, to ignore its neighbours and to trap each molecule that strikes it while it's empty. Desorption follows from that by detailed balance. Where an earlier saddle lies between the gas and the bound molecule, desorption has to cross that too. “At once” marks a constant over kT/h, about 10¹³ s⁻¹, where this theory fails and no spread is given. A reaction's rate is how fast an unreacted site is converted for good, if that were its only reaction. A product can fall back until its by-product leaves, or until a further step uses it up, which is assumed to take a second. Only the time that a site spends unreacted is counted, so a rate can exceed that step's. The rate includes the wait for a molecule, so it can't exceed the collisions, and methods that all reach that limit may still differ on the barrier. Tunnelling, other conformers and a weakly bound molecule's free gliding are left out, so the spread isn't the whole error. These are single steps on an ideal face, and not rates of growth.", "celsius": [250, 400, 550], "pressures_Pa": {"precursor": 10}}, "surfaces": {"TiN(100)": {"is": "bare TiN(100)", "work_function_eV": {"r²SCAN+rVV10": 2.79}}, "Si₃N₄": {"is": "amorphous Si₃N₄ with 4.3 NH₂ and 4.3 NH per nm²", "note": "This is one patch of 1.2 nm² of one glass, whose sites differ from each other and from other patches'. Its top has tetrahedra that share an edge, which may be unusually reactive.", "slab's_band_edges_from_the_vacuum_eV": {"r²SCAN+rVV10": {"highest_filled": -4.53, "lowest_empty": -0.76}, "HSE06-D3(BJ)": {"highest_filled": -5.15, "lowest_empty": -0.75}}}}, "precursor_on_the_clean_surfaces": {"TiN(100)": {"cell": "1.16 nm², 104 atoms before the gas, 3×3 k-points and 510 eV", "whole_molecule": {"held_by": "1 bond between its Ti and the face's N and 4 bonds between its Br and the face's Ti", "shortest_distances_Å": {"its Ti to the face's N": 1.96, "its Br to the face's Ti": 2.66}, "its_most_stretched_bond": "Ti–Br, by 9%", "bader_charge_of_the_bound_molecule_e": -0.92, "binding_energy_eV": {"r²SCAN+rVV10": -4.35, "rev-vdW-DF2": -3.79, "optB88-vdW": -3.95, "spread": "0.56 eV (13%)"}, "vibrations": "calculated", "desorption": {"log10_prefactor_per_second_at_400_C": 18.0, "log10_rate_constant_per_second": {"r²SCAN+rVV10": [-22.5, -13.5, -7.7], "rev-vdW-DF2": [-17.1, -9.3, -4.3], "optB88-vdW": [-18.7, -10.5, -5.3], "spread": [5.4, 4.2, 3.4]}}}, "fastest_reaction_by_r²SCAN+rVV10_at_400_C": {"equation": "TiBr₄ → TiBr₃* + Br*", "doubts": ["Some of these results are doubtful; see the notes after them."], "sort": "scission of its Ti–Br bond", "lengths_at_its_top_Å": {"Ti–Br, parting": 3.96}, "bader_charge_of_the_gas's_atoms_at_its_end_e": -1.05, "barrier_eV": {"r²SCAN+rVV10": 0.98, "rev-vdW-DF2": 0.99, "optB88-vdW": 0.96, "spread": "0.03 eV (3%)"}, "top_eV": {"r²SCAN+rVV10": -3.37, "rev-vdW-DF2": -2.8, "optB88-vdW": -2.99, "spread": "0.57 eV (17%)"}, "reaction_energy_eV": {"r²SCAN+rVV10": -3.52, "rev-vdW-DF2": -2.87, "optB88-vdW": -3.08, "spread": "0.65 eV (18%)"}, "vibrations": "calculated", "log10_prefactor_per_second_at_400_C": 13.3, "notes_on_the_results": {"doubts": ["By r²SCAN+rVV10 at 400 °C its product mostly falls back, so its rate rests on the assumed further step, and would be higher if that is quicker."]}}, "log10_rate_of_the_fastest_reaction_per_site_per_second": {"r²SCAN+rVV10": [-6.8, -5.0, -3.8], "rev-vdW-DF2": [-7.6, -5.6, -4.4], "optB88-vdW": [-7.2, -5.3, -4.1], "spread": [0.8, 0.6, 0.6]}}, "Si₃N₄": {"cell": "1.16 nm², 105 atoms before the gas, 1×1 k-points and 510 eV", "doubts": ["Some of these results are doubtful; see the notes after them."], "whole_molecule": {"held_by": "1 bond between its Ti and the face's N and 3 hydrogen bonds between its Br and the face's H", "shortest_distances_Å": {"its Ti to the face's N": 1.83, "its Br to the face's H": 2.37}, "its_most_stretched_bond": "Ti–Br, by 11%", "bader_charge_of_the_bound_molecule_e": -0.46, "binding_energy_eV": {"r²SCAN+rVV10": -1.78, "rev-vdW-DF2": -1.56, "optB88-vdW": -1.75, "HSE06-D3(BJ)": -2.26, "ωB97M-V": -1.95, "spread": "0.70 eV (39%)"}, "vibrations": "calculated", "desorption": {"log10_prefactor_per_second_at_400_C": 13.4, "log10_rate_constant_per_second": {"r²SCAN+rVV10": [1.6, 4.3, 6.0], "rev-vdW-DF2": [3.3, 5.6, 7.0], "optB88-vdW": [2.1, 5.2, 6.7], "HSE06-D3(BJ)": [-2.7, 1.8, 4.5], "ωB97M-V": [-0.2, 2.8, 4.7], "spread": [6.0, 3.8, 2.5]}}}, "fastest_reaction_by_r²SCAN+rVV10_at_400_C": {"equation": "N–H* + TiBr₄ → N–TiBr₃* + HBr", "doubts": ["Some of these results are doubtful; see the notes after them."], "sort": "exchange of its Br with the face's N–H", "lengths_at_its_top_Å": {"N–H, parting": 3.49, "Ti–Br, parting": 4.54, "Ti–N, forming": 1.83}, "earlier_saddle_on_the_way_to_the_bound_molecule_eV": {"r²SCAN+rVV10": -0.49, "rev-vdW-DF2": -0.44, "optB88-vdW": -0.59, "HSE06-D3(BJ)": -0.82, "ωB97M-V": -0.46, "spread": "0.38 eV (78%)"}, "barrier_eV": {"r²SCAN+rVV10": 0.82, "rev-vdW-DF2": 0.73, "optB88-vdW": 0.76, "HSE06-D3(BJ)": 0.86, "ωB97M-V": 0.91, "spread": "0.18 eV (22%)"}, "top_eV": {"r²SCAN+rVV10": -0.96, "rev-vdW-DF2": -0.83, "optB88-vdW": -0.99, "HSE06-D3(BJ)": -1.4, "ωB97M-V": -1.04, "spread": "0.57 eV (59%)"}, "reaction_energy_with_the_by_product_in_the_gas_eV": {"r²SCAN+rVV10": -0.32, "rev-vdW-DF2": -0.25, "optB88-vdW": -0.4, "HSE06-D3(BJ)": -0.68, "ωB97M-V": -0.53, "spread": "0.43 eV (134%)"}, "desorption_barrier_of_the_by_product_eV": {"r²SCAN+rVV10": 0.78, "rev-vdW-DF2": 0.72, "optB88-vdW": 0.75, "HSE06-D3(BJ)": 0.89, "ωB97M-V": 0.65, "spread": "0.24 eV (31%)"}, "vibrations": "calculated and estimated", "log10_prefactor_per_second_at_400_C": 13.6, "notes_on_the_results": {"doubts": ["Its saddle is very loose, or another motion's.", "The bound molecule, or a like form of it, lies on its path, past a saddle at -0.49 eV in r²SCAN+rVV10. That saddle counts in the rate from the gas and in desorption, though another way in might be lower. The top that is given is the highest after it, and its vibrations are estimated.", "At its path's end the HBr has given its proton to another atom, so its desorption energy includes its forming again."]}}, "log10_rate_of_the_fastest_reaction_per_site_per_second": {"r²SCAN+rVV10": [3.7, 3.0, 2.4], "rev-vdW-DF2": [3.4, 2.6, 2.0], "optB88-vdW": [4.0, 3.5, 2.9], "HSE06-D3(BJ)": [3.3, 4.0, 3.8], "ωB97M-V": [3.5, 2.7, 2.1], "spread": [0.7, 1.4, 1.8]}, "notes_on_the_results": {"doubts": ["One of the face's protons moved to, or well towards, another atom under the bound molecule. The binding includes that, and no barrier to it was searched for."]}}}, "comparison": {"about": "These are calculated steps on ideal slabs, and no forecast of whether or where a film grows, even where the methods agree. A rule that we built on such steps called 22 of 50 published cases of selective deposition rightly (44%), where always saying “no selectivity” gets 25. What follows comes from the same states as the rates above. The precursor's uptake is how often an empty site gains it for at least a second. Where the bound molecule stays that long, every collision is assumed to count, less any that a calculated saddle before that state turns back. Otherwise it's the collisions times the chance of its likeliest reaction that leaves its central atom there. It has a range where a product can fall back or carry that atom off, or where the whole molecule, if it ignored its neighbours, would fill most sites but leaves within a second, as the further step that uses that state up takes a second or no time. Where r²SCAN+rVV10 has a by-product leave within that second, its calculated exit is the further step, and gives no range.", "log10_of_the_precursor's_uptake_on_TiN(100)_over_that_on_Si₃N₄": {"r²SCAN+rVV10": [0.3, 1.1, 1.6], "rev-vdW-DF2": [0.7, 1.5, 2.0], "optB88-vdW": [0.0, 0.5, 1.1], "spread": [0.7, 1.0, 0.9]}, "at_400_C": "By r²SCAN+rVV10, on TiN(100) the precursor binds by 4.3 eV and stays, and is assumed to be taken up at every collision, which is an upper limit, as any barrier on its way in is left out. On Si₃N₄ the precursor is taken up by reacting (N–H* + TiBr₄ → N–TiBr₃* + HBr), at about 10^3 s⁻¹. On Si₃N₄ that reaction may have an easier way than the one that is given, so the rate may be too low. Its calculated uptake is at least tenfold faster on TiN(100) by r²SCAN+rVV10 and rev-vdW-DF2, but within tenfold on the two by optB88-vdW. It's over 1 s⁻¹ on both by all 3 methods."}, "run_times": {"about": "Measured hours of all the calculations that this pair draws on, most of which other records share. A card is a GPU.", "programs": ["dft", "dft", "PET-MAD-S 1.6.0", "simple-dftd3 1.7"], "r²SCAN+rVV10": {"core_hours": 393.52}, "rev-vdW-DF2": {"core_hours": 13.13}, "optB88-vdW": {"core_hours": 17.18}, "HSE06-D3(BJ)": {"core_hours": 4.15}, "ωB97M-V": {"core_hours": 32.59, "card_hours": 0.01}, "searches, and other runs": {"core_hours": 77.57, "card_hours": 0.04}}}